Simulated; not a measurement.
{"property": "hyperfine couplings of a paramagnetic defect, as ESR and ENDOR would see them", "host": "monoclinic HfO₂", "formula": "HfO2", "defect": "Ca on a site of Hf next to N on a site of O", "symbol": "Ca_Hf–N_O", "charge": 1, "spin_S": "1", "lies_on": "site 2 of O's 2 kinds (3 Hf at a mean 2.08 Å in the crystal)", "method": "Every coupling is calculated by DFT, and not measured, in the plane-wave PAW program VASP 6.6.1 (a patched build), with the tensors as in Szász, Hornos, Marsman and Gali (Phys. Rev. B 88, 075202). Each is under its method's name: the screened hybrid HSE06; DD-PBE0, an unscreened hybrid with a share of 1/ε∞ = 0.22 of exact exchange (with ε∞ from r²SCAN in our DFT code); the meta-GGA r²SCAN; or the GGA PBEsol. With less exact exchange a trapped carrier tends to spread further. The cell has 144 sites, on r²SCAN's lattice from our DFT code, with the Γ point alone, a cutoff of 400 eV and the PAW files Ca_sv_GW, Hf_sv, N and O. The starting structure and the spin came from an earlier search over sites, shapes and spins, in r²SCAN and HSE06 in our DFT code. HSE06 relaxed it at that spin, aiming at forces under 0.05 eV/Å. Each method was then made self-consistent at that one structure and spin, from HSE06's orbitals. The contact term includes VASP's perturbative term for the core's polarisation at N and O, which VASP finds with a GGA's potential in every method. It leaves out the frozen core's polarisation at Ca and Hf. No quadrupole coupling is given for Hf, as the field gradient there depends too much on the PAW file or on spin–orbit coupling. The calculation is scalar-relativistic, with no spin–orbit coupling, and so has no g shift and no orbital term. It has no vibrations either. Nuclear spins, moments and abundances are from EasySpin's table, after Stone (IAEA INDC(NDS)-0658 and 0650).", "lab_check": "For nuclei other than transition-metal guests' own, the method passed its check against 73 measured couplings of 45 centres: HSE06's median error in a coupling's size was 7%, with 65 within 30%. DD-PBE0's was 7%, r²SCAN's 10% and PBEsol's 19%. HSE06's median error in 16 measured quadrupole couplings' sizes was 8%, and 58 of 71 centres had the point group of their source's model. Signs weren't checked, and many of the measured values were read from abstracts or from others' tables. Another 8 measured centres have no finished calculation.", "known_error": "In tests in HSE06 on a few centres, the largest coupling of the atom with the most spin changed by up to 7% in a cell twice as large (5 centres, in SiC, AlN, Si₃N₄ and HfO₂), by up to 3% with a higher cutoff and finer grids (9 centres), and by under 1% when relaxed further (10). In the first two of those tests, weaker couplings changed by up to 11% and 6%. All of those were at the Γ point. For five more centres in smaller cells of InGaZnO₄, In₂O₃ and ZnO, three of them at a mean-value point, the higher cutoff and finer grids changed none by over 4%. In narrower gaps the spin reaches further, and the errors are larger: for Se⁺ in Si, in PBEsol, 512 sites on a mesh changed the nearest Si's coupling by about 20%, and a weaker one by over a factor of two. Each PAW file was tested on a few small radicals or free ions, against all-electron X2C in PySCF in the same functional, with the coupling's operator by our own code. Each isotope below has VASP's error in a for the worst test with s-like spin, and for the worst with pure p or d spin, whose a comes from polarisation alone, where there was such a test. Those errors are percentages of the all-electron HSE06 value, and a positive one lies on the side away from zero. With p or d spin, much of r²SCAN's and PBEsol's difference from HSE06 in a is this error in the core's treatment, so b and the atoms' spins compare the functionals more fairly. The field gradients weren't tested in that way. Quadrupole couplings of B, Zn, Ga, Ge and In may be somewhat off. Searching 61 defects again, with three times the random moves, found a lower state at 7 of their 183 stable charges (4%).", "definitions": "Couplings are for H = S·A·I, with the state's whole spin S, and include the sign of the isotope's magnetic moment. The isotropic part a is the contact term. The axial part b is half of the dipolar principal value of largest size, so an axial tensor has a + 2b along its axis and a − b across it. At g = 2, 28.0 MHz splits a line by 1 mT. Vzz is the electric field gradient's principal value of largest size, and η is |Vxx − Vyy|/|Vzz|. In the methods other than HSE06, b and Vzz are from the principal values whose axes lie nearest to HSE06's. An atom's spin is the net spin, in electrons, of all the space that is nearer to it than to any other atom, so a vacancy's is shared among its neighbours. The parts by angular momentum are those within its PAW sphere, which misses much of a diffuse orbital and can take in some of a neighbour's. Places are in Å from the defect's middle. They and the axes are in the Cartesian frame of the primitive cell below. A small v is a vacancy.", "structure_in_HSE06": {"in_words": "One Ca lies on a 7-fold site of Hf, with 6 O at 2.14 to 2.43 Å and 1 N at 2.37 Å. One N lies between the sites, with 1 O at 1.26 Å, 2 Hf at 2.30 to 2.93 Å and 1 Ca at 2.37 Å. A 3-fold site of O is empty, 2.27 Å from the Ca and 1.17 Å from the N. Those two atoms are 2.37 Å apart.", "atoms_as_element_x_y_z_spin": ["Ca -0.86 -1.23 0.04 0.02", "N 0.45 0.68 0.56 1.33", "O 0.30 0.14 1.68 0.45", "O -1.55 -2.60 -1.44 0.00", "O 1.13 -2.05 0.46 0.01", "O -1.97 -2.63 1.36 0.00", "Hf 2.32 1.71 -0.29 0.02", "Hf -0.42 1.26 -2.63 0.00", "O -1.80 0.14 -1.58 0.01", "O -2.34 0.20 1.24 0.01", "O 1.35 2.18 -2.08 0.00", "O 2.88 0.16 1.08 0.02", "O 1.01 3.16 0.38 0.06", "O 0.81 -0.31 -3.13 0.00", "O -1.37 2.72 -1.30 0.00", "Hf -1.34 1.30 2.80 0.01", "O 3.20 0.10 -1.52 0.00", "O 0.46 2.34 3.04 0.00"]}, "spin_on_all_atoms_by_element": {"HSE06": {"Ca": 0.02, "Hf": 0.04, "N": 1.33, "O": 0.61}, "DD-PBE0": {"Ca": 0.02, "Hf": 0.04, "N": 1.32, "O": 0.62}, "r²SCAN": {"Ca": 0.02, "Hf": 0.04, "N": 1.3, "O": 0.64}, "PBEsol": {"Ca": 0.03, "Hf": 0.06, "N": 1.22, "O": 0.69}}, "isotopes": {"¹⁴N": {"I": "1", "γ/2π_MHz/T": 3.078, "Q_barn": 0.02044, "natural_abundance_percent": 99.632, "tests_on_radicals": {"with s-like spin": {"all_electron_a_in_HSE06_MHz": 127, "VASP's_error_percent": {"HSE06": 2, "r²SCAN": 13, "PBEsol": 5}}, "with pure p spin": {"all_electron_a_in_HSE06_MHz": 26.2, "VASP's_error_percent": {"HSE06": 6, "r²SCAN": 67, "PBEsol": 22}}, "VASP's_error_in_b_in_HSE06_percent": 3}}, "⁴³Ca": {"I": "7/2", "γ/2π_MHz/T": -2.869, "Q_barn": -0.0408, "natural_abundance_percent": 0.135, "tests_on_radicals": {"with s-like spin": {"all_electron_a_in_HSE06_MHz": -299, "VASP's_error_percent": {"HSE06": 2, "r²SCAN": 3, "PBEsol": 3}}, "VASP's_error_in_b_in_HSE06_percent": -3}}, "¹⁷O": {"I": "5/2", "γ/2π_MHz/T": -5.774, "Q_barn": -0.0256, "natural_abundance_percent": 0.038, "tests_on_radicals": {"with s-like spin": {"all_electron_a_in_HSE06_MHz": -275, "VASP's_error_percent": {"HSE06": 3, "r²SCAN": 15, "PBEsol": 6}}, "with pure p spin": {"all_electron_a_in_HSE06_MHz": -58.8, "VASP's_error_percent": {"HSE06": 5, "r²SCAN": 69, "PBEsol": 19}}, "VASP's_error_in_b_in_HSE06_percent": 2}}, "¹⁷⁷Hf": {"I": "7/2", "γ/2π_MHz/T": 1.728, "Q_barn": 3.37, "natural_abundance_percent": 18.6, "tests_on_radicals": {"with pure d spin": "none", "with s-like spin": {"all_electron_a_in_HSE06_MHz": 511, "VASP's_error_percent": {"HSE06": 10, "r²SCAN": 10, "PBEsol": 12}}, "VASP's_error_in_b_in_HSE06_percent": -7}}}, "about_the_shells": "No symmetry was imposed on the runs. The approximate point group has those of the crystal's operations that keep the nearby atoms within 0.07 Å (0.2 Å in a flexible network, if its bonds match), and the main spins and their couplings within 15%, in HSE06 or on a mesh if one was run. Spins and tensors are averaged over it, since the supercell and its k-point often have less symmetry than the defect. Where they split like nuclei by more than that, the group found is too low. A shell is the nuclei of one element that lie about as far from the defect's middle and whose principal values match within about 5% of the largest, by symmetry or by chance. Its values are their mean, and its place, neighbours and axis are those of one of them. Only the defect's own atoms, those with the most spin and the most strongly coupled are given, and none that lies nearly as close to the defect's image in the next cell. The values are for one frozen structure, whose spin can be gathered on fewer atoms than ESR finds. A real centre that hops or tunnels between like distortions shows their average, and one on another of the host's sites may differ.", "approximate_point_group": "C1", "shells": [{"nucleus": "¹⁴N", "count": 1, "role": "the defect's own and the one with the most spin in HSE06", "place_Å": "0.45 0.68 0.56", "neighbours": "1 O at 1.26 Å, 2 Hf at 2.30 to 2.93 Å and 1 Ca at 2.37 Å", "spin_on_each_atom": {"HSE06": 1.331, "DD-PBE0": 1.321, "r²SCAN": 1.3, "PBEsol": 1.221}, "spin_in_its_sphere_in_HSE06": {"s": 0.034, "p": 0.905}, "isotropic_a_MHz": {"HSE06": 24.9, "DD-PBE0": 23.5, "r²SCAN": 42.0, "PBEsol": 16.1}, "core's_part_of_a_in_HSE06_MHz": -36.6, "axial_b_MHz": {"HSE06": -19.2, "DD-PBE0": -19.0, "r²SCAN": -19.1, "PBEsol": -17.0}, "principal_values_in_HSE06_MHz": [48.6, 39.4, -13.4], "axis_of_b_in_HSE06": "-0.16 -0.40 0.90", "quadrupole_coupling_eQVzz/h_MHz": {"HSE06": 2.09, "DD-PBE0": 2.11, "r²SCAN": 2.35, "PBEsol": 2.31}, "η_in_HSE06": 0.42}, {"nucleus": "⁴³Ca", "count": 1, "role": "the defect's own", "place_Å": "-0.86 -1.23 0.04", "from_the_nearest_atom_with_the_most_spin_Å": 2.37, "neighbours": "6 O at 2.14 to 2.43 Å and 1 N at 2.37 Å", "spin_on_each_atom": {"HSE06": 0.021, "DD-PBE0": 0.022, "r²SCAN": 0.022, "PBEsol": 0.027}, "spin_in_its_sphere_in_HSE06": {"p": 0.002, "d": 0.012}, "isotropic_a_MHz": {"HSE06": 0.12, "DD-PBE0": 0.08, "r²SCAN": -0.03, "PBEsol": -0.26}, "axial_b_MHz": {"HSE06": -0.91, "DD-PBE0": -0.91, "r²SCAN": -0.91, "PBEsol": -0.89}, "principal_values_in_HSE06_MHz": [-1.7, 1.05, 1.0], "axis_of_b_in_HSE06": "0.50 0.79 -0.36", "quadrupole_coupling_eQVzz/h_MHz": {"HSE06": -2.9, "DD-PBE0": -2.89, "r²SCAN": -2.93, "PBEsol": -2.7}, "η_in_HSE06": 0.29}, {"nucleus": "¹⁷O", "count": 1, "place_Å": "0.30 0.14 1.68", "from_the_nearest_atom_with_the_most_spin_Å": 1.26, "neighbours": "1 N at 1.26 Å, 2 Hf at 2.30 to 2.36 Å and 1 Ca at 2.43 Å", "spin_on_each_atom": {"HSE06": 0.455, "DD-PBE0": 0.456, "r²SCAN": 0.451, "PBEsol": 0.459}, "spin_in_its_sphere_in_HSE06": {"s": 0.007, "p": 0.348}, "isotropic_a_MHz": {"HSE06": -20.6, "DD-PBE0": -18.9, "r²SCAN": -31.5, "PBEsol": -7.62}, "core's_part_of_a_in_HSE06_MHz": 32.8, "axial_b_MHz": {"HSE06": 20.6, "DD-PBE0": 20.6, "r²SCAN": 20.3, "PBEsol": 19.6}, "principal_values_in_HSE06_MHz": [-54.3, -28.1, 20.6], "axis_of_b_in_HSE06": "-0.22 -0.41 0.89", "quadrupole_coupling_eQVzz/h_MHz": {"HSE06": -8.53, "DD-PBE0": -8.48, "r²SCAN": -8.55, "PBEsol": -7.79}, "η_in_HSE06": 0.12}, {"nucleus": "¹⁷O", "count": 1, "place_Å": "1.01 3.16 0.38", "from_the_nearest_atom_with_the_most_spin_Å": 2.55, "neighbours": "3 Hf at 2.07 to 2.12 Å", "spin_on_each_atom": {"HSE06": 0.058, "DD-PBE0": 0.059, "r²SCAN": 0.068, "PBEsol": 0.078}, "spin_in_its_sphere_in_HSE06": {"s": 0.002, "p": 0.05}, "isotropic_a_MHz": {"HSE06": -8.92, "DD-PBE0": -8.75, "r²SCAN": -10.7, "PBEsol": -7.79}, "core's_part_of_a_in_HSE06_MHz": 4.1, "axial_b_MHz": {"HSE06": -5.15, "DD-PBE0": -5.26, "r²SCAN": -5.92, "PBEsol": -6.28}, "principal_values_in_HSE06_MHz": [-19.2, -3.84, -3.69], "axis_of_b_in_HSE06": "0.34 0.90 -0.26", "quadrupole_coupling_eQVzz/h_MHz": {"HSE06": -1.06, "DD-PBE0": -1.02, "r²SCAN": -0.89, "PBEsol": -0.86}, "η_in_HSE06": 0.14}, {"nucleus": "¹⁷⁷Hf", "count": 1, "place_Å": "2.32 1.71 -0.29", "from_the_nearest_atom_with_the_most_spin_Å": 2.3, "neighbours": "6 O at 2.04 to 2.20 Å and 1 N at 2.30 Å", "spin_on_each_atom": {"HSE06": 0.017, "DD-PBE0": 0.017, "r²SCAN": 0.015, "PBEsol": 0.021}, "spin_in_its_sphere_in_HSE06": {"p": 0.004, "d": 0.006}, "isotropic_a_MHz": {"HSE06": 12.1, "DD-PBE0": 12.2, "r²SCAN": 9.83, "PBEsol": 11.8}, "axial_b_MHz": {"HSE06": 3.52, "DD-PBE0": 3.55, "r²SCAN": 3.34, "PBEsol": 3.7}, "principal_values_in_HSE06_MHz": [19.2, 8.68, 8.53], "axis_of_b_in_HSE06": "0.81 0.46 -0.37"}, {"nucleus": "¹⁷⁷Hf", "count": 1, "place_Å": "1.88 -1.50 2.27", "from_the_nearest_atom_with_the_most_spin_Å": 3.13, "neighbours": "7 O at 2.03 to 2.36 Å", "spin_on_each_atom": {"HSE06": 0.014, "DD-PBE0": 0.014, "r²SCAN": 0.015, "PBEsol": 0.018}, "spin_in_its_sphere_in_HSE06": {"s": 0.001, "p": 0.002, "d": 0.009}, "isotropic_a_MHz": {"HSE06": 12.5, "DD-PBE0": 12.7, "r²SCAN": 12.9, "PBEsol": 14.7}, "axial_b_MHz": {"HSE06": 1.66, "DD-PBE0": 1.7, "r²SCAN": 1.66, "PBEsol": 2.0}, "principal_values_in_HSE06_MHz": [15.8, 10.9, 10.7], "axis_of_b_in_HSE06": "-0.67 0.69 -0.27"}, {"nucleus": "¹⁷⁷Hf", "count": 1, "place_Å": "-1.34 1.30 2.80", "from_the_nearest_atom_with_the_most_spin_Å": 2.93, "neighbours": "7 O at 2.06 to 2.30 Å and 1 N at 2.93 Å", "spin_on_each_atom": {"HSE06": 0.006, "DD-PBE0": 0.006, "r²SCAN": 0.007, "PBEsol": 0.009}, "spin_in_its_sphere_in_HSE06": {"p": 0.001, "d": 0.004}, "isotropic_a_MHz": {"HSE06": 7.32, "DD-PBE0": 7.56, "r²SCAN": 7.92, "PBEsol": 9.35}, "axial_b_MHz": {"HSE06": 0.85, "DD-PBE0": 0.88, "r²SCAN": 0.83, "PBEsol": 1.04}, "principal_values_in_HSE06_MHz": [9.02, 6.53, 6.4], "axis_of_b_in_HSE06": "-0.60 0.71 0.37"}, {"nucleus": "¹⁷O", "count": 1, "place_Å": "2.88 0.16 1.08", "from_the_nearest_atom_with_the_most_spin_Å": 2.54, "neighbours": "4 Hf at 2.13 to 2.28 Å", "spin_on_each_atom": {"HSE06": 0.019, "DD-PBE0": 0.019, "r²SCAN": 0.021, "PBEsol": 0.025}, "spin_in_its_sphere_in_HSE06": {"s": 0.001, "p": 0.014}, "isotropic_a_MHz": {"HSE06": -2.42, "DD-PBE0": -2.4, "r²SCAN": -3.13, "PBEsol": -2.12}, "core's_part_of_a_in_HSE06_MHz": 1.14, "axial_b_MHz": {"HSE06": -1.76, "DD-PBE0": -1.78, "r²SCAN": -1.98, "PBEsol": -2.0}, "principal_values_in_HSE06_MHz": [-5.95, -0.73, -0.59], "axis_of_b_in_HSE06": "0.91 -0.14 0.40", "quadrupole_coupling_eQVzz/h_MHz": {"HSE06": -1.1, "DD-PBE0": -1.08, "r²SCAN": -1.02, "PBEsol": -0.96}, "η_in_HSE06": 0.36}], "zero_field_splitting": {"about": "It's for H = D(Sz² − S(S+1)/3) + E(Sx² − Sy²), and has only the electrons' magnetic dipole interaction, in one spin-polarised determinant. That leaves out spin–orbit coupling, which matters beside heavier atoms, or where two spins share one atom or a diatomic. It isn't corrected for spin contamination, which can change it by tens of per cent. A D or an E under about 150 MHz can be wholly the supercell's, and where E is near D/3, D's sign means little. Unless symmetry makes it zero, a small E beside a large D is rough, and is given only as a bound. It missed its check against 8 measured centres in diamond, SiC and h-BN: HSE06's median error in D's size was 42%, with 6 too large, and PBEsol's was 23%.", "D_MHz": {"HSE06": 37522, "DD-PBE0": 36902, "r²SCAN": 37395, "PBEsol": 30029}, "size_of_E_MHz": {"HSE06": "under 440", "DD-PBE0": "under 440", "r²SCAN": "under 500", "PBEsol": "under 370"}, "axis_in_HSE06": "-0.17 -0.40 0.90"}, "agreement_between_methods": {"about": "Each is against HSE06. The overlap is 1 − Σ|s − s′|/Σ(|s| + |s′|) over all atoms, and is 1 where their spins are the same. The counts and the mean are over the shells above that have a principal value of 5 MHz or more in HSE06, and the mean is of the changes' sizes, in the principal value whose axis lies nearest to that of HSE06's largest. DD-PBE0 has nearly HSE06's share of exact exchange in this host, so their agreement is little test.", "DD-PBE0": {"overlap_of_the_atoms'_spins": 1.0, "shells_with_the_same_sign_of_a": "7 of 7", "same_strongest_shell": true, "mean_change_in_the_largest_principal_value_percent": 2}, "r²SCAN": {"overlap_of_the_atoms'_spins": 0.98, "shells_with_the_same_sign_of_a": "7 of 7", "same_strongest_shell": false, "mean_change_in_the_largest_principal_value_percent": 16}, "PBEsol": {"overlap_of_the_atoms'_spins": 0.95, "shells_with_the_same_sign_of_a": "7 of 7", "same_strongest_shell": true, "mean_change_in_the_largest_principal_value_percent": 15}}, "host_crystal": {"space_group": "P2_1/c", "primitive_cell_Å": ["5.1136 0.0000 -0.0068", "0.0000 5.1816 0.0000", "-0.8647 0.0000 5.2237"], "supercell_matrix": [[-1, 2, -1], [1, 2, 1], [2, -1, -1]], "nearest_image_Å": 12.4}, "run_times": ["a rough start in PBEsol or PBEsol+U, an HSE06 relaxation, and the couplings in HSE06 and then in the three other methods, in VASP (144 atoms): 11,401 s on 16 vCPUs (AMD EPYC)."]}